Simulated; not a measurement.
{"formula": "Ru4Zn3", "space_group": "I4/mmm", "property": "electric field gradients and quadrupole couplings", "method": {"name": "r²SCAN", "program": "dft", "known_error": "In our tests on 74 crystals, 83 quadrupole couplings of various elements lay typically 10% from the measured ones, and within 25% four times in five, though small ones can be far off."}, "notes": ["The gradients are for atoms at rest. Vzz is the tensor's principal value of largest size. A coupling is the size of eQVzz/h, for the isotope's tabulated quadrupole moment Q (Stone, IAEA, INDC(NDS)-0833, 2021). A site's number counts its element's sites in the structure's order."], "caution": "Some of these results are doubtful; see the notes after them.", "structure": {"cell": {"a": 2.787, "c": 24.422}, "sites": [["Ru", "4e", 0, 0, 0.1423], ["Ru", "4e", 0, 0, 0.4252], ["Zn", "2a", 0, 0, 0], ["Zn", "4e", 0, 0, 0.286]], "relaxed_in": "r²SCAN", "starting_structure": "a calculated one from the Alexandria database"}, "values": {"sites": {"Ru1": {"Vzz_1e21_V_per_m2": -0.48, "asymmetry": 0.0, "isotope": "101Ru", "quadrupole_coupling_size_MHz": 5.29, "highest_NQR_line_MHz": 1.59}, "Ru2": {"Vzz_1e21_V_per_m2": 0.16, "asymmetry": 0.0, "isotope": "101Ru", "quadrupole_coupling_size_MHz": 1.83, "highest_NQR_line_MHz": 0.548}, "Zn1": {"Vzz_1e21_V_per_m2": -1.96, "asymmetry": 0.0, "Vzz_axis": "along c", "isotope": "67Zn", "quadrupole_coupling_size_MHz": 5.79, "highest_NQR_line_MHz": 1.74}, "Zn2": {"Vzz_1e21_V_per_m2": 1.5, "asymmetry": 0.0, "Vzz_axis": "along c", "isotope": "67Zn", "quadrupole_coupling_size_MHz": 4.41, "highest_NQR_line_MHz": 1.32}}}, "ground_state": {"method": "r²SCAN", "program": "dft", "energy_above_hull_meV_per_atom": 52, "magnetic_order": "none"}, "notes_on_the_results": {"notes": ["At Ru1 and Ru2, a coarser mesh of k-points may change the gradient by up to a quarter, or by 0.04 × 10²¹ V/m² where it is small."]}, "run_times": {"this_property": ["r²SCAN single point with electric field gradients (7 atoms, 4,608 k-points): 16 s on 16 vCPUs (AMD EPYC).", "r²SCAN single point with electric field gradients (7 atoms, 2,048 k-points): 45 s on 4 vCPUs (AMD EPYC).", "Together these used 7.3 vCPU-minutes."]}}